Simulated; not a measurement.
{"formula": "CuAl", "space_group": "C2/m", "property": "phonon-limited electrical resistivity", "method": {"name": "Harmonic phonons and their coupling to the electrons by linear response in r²SCAN, without spin–orbit coupling, and then the Boltzmann equation, whose result our own script scales to the converged plasma energy", "program": "dft", "known_error": "In our tests it gave 0.35 to 1.6 times the measured resistivities of 37 compounds, and typically 0.85 times."}, "notes": ["The mesh of phonons stands for a supercell 13 Å wide. The electrons' smearing of 0.4 eV, with which the phonons were calculated, can hide a weak charge-density wave. For the sums over the Fermi surface, the phonons and their coupling were interpolated onto a much denser mesh.", "The resistivity that is given without an axis is the inverse of the conductivity's mean over directions, the mean free path is a mean too, and the plasma energy a root mean square.", "In our tests on 20 superconductors, λ in r²SCAN was typically 1.5 times the value inferred from experiment.", "The remaining notes are on the crystal's structure and ground state.", "A crystal with this formula and space group has been made, but this one began from another, predicted structure, and needn't have the same arrangement of atoms."], "values": {"resistivity_300K_microohm_cm": 6.9, "principal_resistivity_300K_microohm_cm": [6.2, 7.1, 7.6], "directions_of_principal_resistivity": ["at 6° to a", "at 30° to c", "along b"], "resistivity_rise_300K_percent_per_K": 0.38, "resistivity_77K_microohm_cm": 0.99, "resistivity_of_8nm_wire_along_best_of_three_axes_300K_microohm_cm": 17, "current_weighted_mean_free_path_300K_nm": 19, "drude_lifetime_300K_fs": 17, "electronic_thermal_conductivity_by_wiedemann_franz_300K_W_per_m_K": 110, "plasma_energy_eV": 6.5, "principal_plasma_energy_eV": [6.0, 6.3, 7.2], "directions_of_principal_plasma_energy": ["along b", "at 1° to c", "at 23° to a"], "root_mean_square_fermi_speed_1e6_m_per_s": 0.96, "states_of_both_spins_at_fermi_level_per_eV_per_atom": 0.23, "electron_phonon_coupling_lambda": 0.24, "transport_electron_phonon_coupling": 0.27, "phonon_energy_below_which_half_of_the_transport_coupling_lies_meV": 17, "phonon_energy_below_which_half_of_the_resistivity_at_77K_lies_meV": 13}, "measured": ["Measured on CuAl (body-centered orthorhombic): resistivity 11.4 μΩ cm."], "structure": {"cell": {"a": 9.453, "b": 2.748, "c": 4.421, "beta": 114.21}, "sites": [["Cu", "4i", 0.1305, 0, 0.3019], ["Al", "4i", 0.382, 0, 0.1982]], "relaxed_in": "r²SCAN", "starting_structure": "a calculated one from the Alexandria database"}, "ground_state": {"method": "r²SCAN", "program": "dft", "energy_above_hull_meV_per_atom": 66, "magnetic_order": "none"}, "notes_on_the_results": {"notes": ["In μΩ cm, the resistivity is 1207 times the transport coupling, λ_tr, over the square of the plasma energy in eV, times 0.93 for how fully 300 K excites the phonons, and times 0.97 for the rest: the current favours the states that scatter least, and the bands change within kT of the Fermi level. The rise with temperature and the value at 77 K are by Ziman's formula, which at 77 K lay 10 to 80% above the full Boltzmann equation in our tests.", "The wire is a square one along a, the best of three directions at right angles, whose walls scatter every electron diffusely. Wires in other directions may differ: in our two tests on cubic metals, they gave up to 7% more in NiAl, and about twice as much in ReO₃.", "The mean free path isn't scaled to the converged plasma energy, and its convergence with the mesh for the Fermi surface wasn't checked. With an eighth of the points on the mesh for the Fermi surface, the resistivity comes out 1% lower, and the wire's differs by under 1%. The full mesh's density of states is within 3% of the converged one. The phonons' own mesh wasn't refined. At q = (0, 0, 0.5), q = (0.5, 0.5, −0.5) and q = (1, 0, −0.5) in the reciprocal axes of the cell that is given, where a distortion would double the primitive cell, the phonons are merely interpolated, so an instability there could be missed.", "The remaining notes are on the crystal's structure and ground state.", "The crystal lies 66 meV per atom above another structure of this formula, a measured one (COD 9017528) in space group C2/m too but with its atoms arranged differently."]}, "run_times": {"this_property": ["r²SCAN single point (4 atoms, 160 k-points): 6 s on 4 vCPUs (Intel Xeon).", "r²SCAN relaxation, 2 runs (4 atoms): 5 s (784 k-points, 9 steps) and 18 s (4,096 k-points, 7 steps) on 16 vCPUs.", "r²SCAN DFPT electron–phonon coupling with its ground state, Boltzmann resistivity and Eliashberg equations (4 atoms, 972 k-points, 36-point q-mesh, 18,432-point fine k- and q-mesh): 12 min on 60 vCPUs (Intel Xeon).", "Together these used 13 vCPU-hours."]}}